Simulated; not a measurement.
{"formula": "K3YF6", "space_group": "P2_1/c", "property": "the electronic and static permittivities, Born charges and optical vibrations at Γ", "method": {"name": "a repeat of the dielectric response, starting from the crystal as relaxed in r²SCAN", "program": "VASP 6.6.1", "run_in": "r²SCAN", "the_first_calculation_was_run_in": "r²SCAN", "as_run": ["VASP calculated the response to a field from finite fields, and the vibrations at Γ from displacements in r²SCAN, for the crystal as our DFT code relaxed it."], "by_quantity": ["birefringence: r²SCAN, of the electrons alone, at long wavelengths; in size", "refractive index: r²SCAN, of the electrons alone, at long wavelengths"], "the_first_calculation_in_general": "Perturbation theory gives the electronic permittivity and, except in most magnets, the Born charges. Where it can't take the ground state's functional, another stands in. Harmonic vibrations give the ions' part. Against measurements, r²SCAN's electronic permittivity was typically 5% off (HSE06's 2%), at worst 31% high or 66% low, and the top frequency 3%. Across 120 crystals, r²SCAN's static permittivity was typically 4% off below 20, and 21% above. Our DFT code gives the electrons' response and force constants. A repeat uses VASP. Our own scripts take slopes where runs give only forces or Berry phases, impose symmetry and sum rules, find the modes, and apply Gonze and Lee's formulas.", "caveats": ["VASP's response to a field is on a fixed k-mesh, and unlike our DFT code's has no test of its own error."]}, "notes": ["VASP calculated the response to a field from finite fields, and the vibrations at Γ from displacements in r²SCAN, for the crystal as our DFT code relaxed it.", "VASP's response to a field is on a fixed k-mesh, and unlike our DFT code's has no test of its own error. We set its finite fields up to 2.5 times as strong as those from which VASP warns of tunnelling."], "values": {"electronic_permittivity": 1.95, "static_permittivity": 9.2, "refractive_index": 1.395, "birefringence": 0.008, "lowest_optical_vibration_at_Γ_in_cm⁻¹": 38, "highest_vibration_at_Γ_without_the_longitudinal_shift_in_cm⁻¹": 465, "highest_vibration_at_Γ_with_the_longitudinal_shift_in_cm⁻¹": 472}, "structure": {"cell": {"a": 6.291, "b": 6.57, "c": 10.805, "beta": 124.17}, "sites": [["K", "2a", 0, 0, 0], ["K", "4e", 0.2224, 0.0556, 0.7426], ["Y", "2d", 0.5, 0, 0.5], ["F", "4e", 0.1706, 0.1786, 0.4496], ["F", "4e", 0.2507, 0.7328, 0.4225], ["F", "4e", 0.3965, 0.0643, 0.2751]], "relaxed_in": "r²SCAN", "starting_structure": "a calculated one from the Materials Project"}, "notes_on_the_results": {"notes": ["Electronic permittivity ε∞, with the ions held: 1.95 along b, and from 1.93 to 1.96 in the plane of a and c, with a mean of 1.95. Well below the gap and above the vibrations, the mean gives a refractive index of 1.395, and the birefringence is 0.008.", "Born charges in e, as means over directions: K1 +1.19, K2 +1.15, Y +3.35, F1 −1.14 (principal values −1.62, −0.92 and −0.89), F2 −1.14 (principal values −1.65, −0.91 and −0.86), F3 −1.14 (principal values −1.60, −0.98 and −0.84).", "Static permittivity, with the ions free and the cell held: 7.14 along b, and from 6.26 to 14.2 in the plane of a and c, with a mean of 9.21. Of the 7.26 that the ions add to the mean, 2.85 comes from the vibration at 46 cm⁻¹ (kinetic energy 58% F, 21% K and 20% Y). The lowest vibration that adds 0.1 or more is at 38 cm⁻¹ (53% F, 28% Y and 19% K), and adds 0.46. The polar vibrations' mean frequency, weighted by what each adds and taken over inverse squares, is 62 cm⁻¹.", "Optical vibrations at Γ, without the longitudinal shift, run from 38 to 465 cm⁻¹, and number 57. The lowest one's kinetic energy is 53% F, 28% Y and 19% K, and the highest one's 100% F. With the field that a long polar wave brings, the highest frequency in any direction is 472 cm⁻¹, and that vibration's kinetic energy is 70% F and 26% Y."]}, "run_times": {"this_calculation": ["VASP, r²SCAN finite-field permittivity and Born charges with their ground state (20 atoms, 3×3×3 k-mesh): 34 min on 16 vCPUs (AMD EPYC).", "VASP, r²SCAN forces in one displaced cell for Γ phonons, 36 runs (20 atoms, 24 k-points): 1.7 to 8.0 min each on 16 vCPUs, summing to 1.7 h.", "Together these used 37 vCPU-hours."]}}